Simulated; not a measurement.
{"material": "amorphous SiO₂/largely crystalline HfO₂ with an oxide layer of 75% Po and 25% Ra", "family": "dipole layers between amorphous silica and largely crystalline hafnia", "design": {"dopant": "Ra", "codopant": "Po", "share": 75}, "added_cations_1e14_per_cm2": {"Po": 5.44, "Ra": 1.81}, "method": "Learned potentials made this structure. NEP89 quenched the two films, and PET-MAD relaxed them, and then, with every mass set to 25 u, melted the middle of the stack at 5000 K, held it at 3200 K for 4.5 ps, cooled it to 1400 K in 9 ps and then to 100 K, and relaxed it. r²SCAN at 500 eV (PAW, Γ point, dipole correction) then relaxed it for up to 12 steps, towards 0.12 eV/Å. Atoms tagged 0 stayed where the potentials put them, and those tagged 2 moved as one body. The undoped stacks' and crystalline oxides' values were calculated beforehand in the DFT code, with the same PAW files. A threshold shift is the vacuum step of a blank, which is the same stack with a layer of HfO₂, less this stack's.", "check_against_measurements": "This method missed its check: for six elements, differences between mean shifts were 0.32 V off, where 0.25 was allowed and predicting no change gives 0.44. That supports a large change's direction, and not its size. The other quantities are unchecked. No measured shift was compared for Po. No measured shift was compared for Ra.", "limits": "There is no silicon channel, gate metal or fixed charge, and the layer was put at the interface by hand. The potentials have no explicit long-range electrostatics. PET-MAD's energies favour large dipoles more than r²SCAN's do, so it probably exaggerates differences between layers. The slab's free faces can set its gap. The melt's height is fixed by an assumed volume for each oxide, which the added thickness mostly repeats.", "note": "This is one small glass. Its step scatters from glass to glass by 0.6 to 1.2 V, depending on the layer, so only the mean of many is a prediction. A state's shares are as the DFT code divides it among the atoms, and another division would give other shares.", "zero_of_the_shifts": "The blank only adds HfO₂ to HfO₂, which should shift nothing, yet its vacuum step lies 0.26 ± 0.05 V from that of the stack with no layer, for an unknown cause. So the zero of these shifts is unsure by about that much, and those from the blank were mostly more negative than the measured ones.", "threshold_shift_of_all_cells_V": {"mean": -1.266, "standard_error": 0.074, "cells": 126, "mean_from_the_stack_with_no_layer": -0.997}, "r2SCAN": {"vacuum_step_hafnia_less_silica_eV": 0.618, "slab_gap_eV": 2.126, "highest_filled_state_shares": {"O": 0.95, "Si": 0.0, "Hf": 0.04, "Po": 0.01, "Ra": 0.0}, "lowest_empty_state_shares": {"O": 0.47, "Si": 0.03, "Hf": 0.02, "Po": 0.49, "Ra": 0.0}, "threshold_shift_V": -1.072, "largest_force_left_eV_per_angstrom": 0.089, "dopants": {"Po": {"effective_coordination_number": 3.61, "oxygen_bond_angstrom": 2.084, "share_of_its_oxygens_on_Si": 0.33, "share_of_its_oxygens_on_Hf": 0.62}, "Ra": {"effective_coordination_number": 6.18, "oxygen_bond_angstrom": 2.815, "share_of_its_oxygens_on_Si": 0.13, "share_of_its_oxygens_on_Hf": 0.8}}, "Si_O_Si_bridges": 42, "oxygens_on_one_Si": 12, "O_O_bonds": 0}, "structure_from_the_learned_potentials": {"cell_angstrom": [10.5, 10.5, 30.0], "elements": "O O Si Si Si O O O Si O O Si O O Si O Si O Si Si O O O O O Si O Si O O O O Si O Si Si O O Si O O O O Si O O O O O O Si O O Si O O O O O O Si O Si O Si Si O O O Si Si O O O O O O O Hf O O Hf O Hf O Hf Hf O Hf O Hf Hf O O Hf O O O Hf O O O O O O Hf O O Hf O O Hf O O Hf O Hf O Hf O Hf Hf Hf O Hf O Hf O O O Hf O O O O O O O O O Hf O O Hf O O Po O Po Ra O O Po O Po O Po O O O O Ra O O Po O", "tags": "1110001110011001101110100001111000000010001001111010111100111110101110002211112111212211122112112221222112211121111121111221221112121211221111121111111111111111111111", "positions_angstrom": [[4.602, 9.215, 10.759], [9.649, 0.681, 10.78], [0.762, 6.505, 11.011], [5.177, 0.056, 6.961], [10.236, 8.836, 7.347], [8.065, 0.122, 8.66], [2.189, 2.271, 15.198], [1.669, 10.19, 10.657], [6.811, 0.177, 12.507], [1.141, 4.42, 7.74], [4.697, 5.555, 5.78], [0.821, 2.409, 14.357], [8.027, 9.758, 12.877], [2.021, 5.082, 5.376], [1.091, 3.98, 6.174], [0.933, 5.224, 11.925], [4.411, 9.028, 12.371], [6.965, 6.523, 6.924], [9.096, 10.045, 9.761], [4.852, 4.688, 9.634], [1.009, 6.281, 9.436], [5.476, 10.496, 8.524], [7.976, 6.684, 9.32], [4.266, 1.364, 6.562], [8.49, 2.088, 6.931], [3.159, 6.142, 5.906], [2.283, 10.496, 5.59], [5.058, 0.11, 10.059], [0.542, 3.965, 14.157], [1.291, 2.157, 10.371], [5.175, 5.956, 10.605], [9.384, 10.019, 6.551], [2.674, 8.983, 6.104], [4.204, 9.258, 6.681], [2.622, 1.268, 6.574], [8.585, 3.684, 6.587], [8.774, 4.814, 7.768], [2.877, 6.382, 7.493], [2.237, 0.969, 9.783], [6.706, 0.15, 6.354], [2.934, 7.616, 5.222], [1.292, 8.655, 6.935], [0.281, 9.21, 12.974], [8.154, 0.487, 7.082], [1.854, 2.555, 5.995], [8.26, 8.94, 10.531], [3.228, 4.686, 9.421], [5.451, 10.027, 13.138], [5.496, 3.414, 10.422], [9.471, 7.399, 7.154], [3.644, 1.799, 15.788], [7.084, 4.106, 5.996], [9.646, 2.993, 11.81], [0.162, 1.789, 11.488], [6.376, 0.549, 10.935], [4.647, 7.473, 12.72], [10.009, 3.853, 5.741], [5.543, 4.683, 8.144], [2.923, 9.469, 12.846], [1.728, 7.716, 11.398], [8.225, 7.363, 10.748], [7.238, 3.707, 18.474], [1.538, 9.206, 11.985], [2.164, 1.002, 8.134], [5.702, 6.372, 12.087], [2.068, 5.464, 8.556], [0.876, 1.533, 12.949], [3.803, 1.131, 10.174], [7.195, 1.763, 12.919], [8.352, 6.4, 7.786], [6.032, 5.204, 6.67], [10.206, 9.215, 8.927], [9.292, 3.275, 23.133], [1.786, 10.136, 22.515], [7.542, 9.121, 21.014], [9.854, 1.684, 21.216], [9.37, 6.478, 14.123], [5.13, 8.95, 19.929], [3.229, 8.536, 22.963], [10.088, 1.797, 15.288], [7.566, 4.449, 21.087], [9.088, 8.65, 14.201], [9.871, 8.62, 24.778], [5.82, 3.692, 21.852], [1.817, 1.541, 24.439], [2.998, 1.5, 22.777], [7.695, 5.833, 15.428], [4.96, 5.659, 21.88], [3.613, 1.562, 19.385], [4.046, 3.318, 22.929], [8.604, 1.357, 22.929], [0.548, 0.108, 20.786], [9.922, 10.392, 19.079], [6.728, 4.692, 23.674], [5.839, 10.291, 21.786], [2.549, 10.293, 19.325], [9.683, 6.97, 22.892], [7.13, 7.683, 24.704], [5.854, 6.556, 23.753], [8.417, 10.333, 15.354], [9.797, 10.111, 22.638], [1.422, 3.492, 22.64], [1.898, 8.588, 24.593], [6.822, 1.836, 21.928], [7.429, 7.784, 15.097], [0.544, 6.862, 24.353], [1.64, 6.752, 22.654], [1.978, 1.749, 20.848], [8.848, 8.437, 19.579], [4.415, 1.087, 21.143], [1.81, 4.967, 24.662], [9.747, 10.268, 17.017], [2.242, 5.096, 20.929], [1.854, 7.037, 18.866], [9.7, 4.885, 12.918], [10.204, 3.861, 18.934], [8.637, 5.18, 22.894], [8.381, 4.049, 14.506], [0.95, 3.58, 20.536], [5.908, 0.93, 18.911], [0.971, 6.768, 20.654], [2.941, 5.112, 22.954], [0.429, 3.324, 24.334], [2.848, 8.049, 21.066], [8.3, 8.479, 23.299], [9.813, 1.359, 24.621], [3.269, 8.404, 19.116], [10.066, 5.095, 21.17], [10.428, 8.658, 15.794], [7.297, 10.273, 23.297], [5.872, 7.218, 20.695], [9.833, 5.15, 24.674], [9.884, 6.715, 19.217], [5.314, 8.328, 22.516], [7.327, 6.837, 22.284], [8.419, 8.912, 17.725], [3.859, 6.703, 24.015], [4.225, 10.46, 23.201], [3.846, 0.238, 15.379], [3.338, 8.472, 16.991], [8.604, 5.089, 19.355], [0.088, 8.607, 20.738], [3.938, 1.924, 17.355], [0.605, 10.209, 24.227], [8.498, 5.617, 17.143], [4.74, 2.772, 14.997], [2.175, 9.378, 15.582], [5.825, 5.249, 13.237], [4.261, 4.783, 14.73], [0.611, 5.624, 16.893], [4.918, 3.369, 20.098], [3.156, 4.953, 16.532], [7.64, 1.89, 19.207], [2.588, 3.446, 18.973], [4.342, 4.553, 18.366], [7.392, 6.858, 19.488], [7.482, 2.948, 11.028], [7.91, 4.737, 11.72], [9.659, 6.83, 11.328], [8.386, 1.417, 17.293], [5.766, 5.345, 15.921], [6.041, 9.252, 16.791], [7.088, 7.186, 11.865], [1.278, 0.139, 16.822], [8.032, 2.046, 15.181], [4.572, 6.511, 19.143]]}, "structure_after_r2SCAN": {"cell_angstrom": [10.5, 10.5, 30.0], "elements": "O O Si Si Si O O O Si O O Si O O Si O Si O Si Si O O O O O Si O Si O O O O Si O Si Si O O Si O O O O Si O O O O O O Si O O Si O O O O O O Si O Si O Si Si O O O Si Si O O O O O O O Hf O O Hf O Hf O Hf Hf O Hf O Hf Hf O O Hf O O O Hf O O O O O O Hf O O Hf O O Hf O O Hf O Hf O Hf O Hf Hf Hf O Hf O Hf O O O Hf O O O O O O O O O Hf O O Hf O O Po O Po Ra O O Po O Po O Po O O O O Ra O O Po O", "tags": "1110001110011001101110100001111000000010001001111010111100111110101110002211112111212211122112112221222112211121111121111221221112121211221111121111111111111111111111", "positions_angstrom": [[4.513, 9.294, 10.727], [9.636, 0.844, 10.669], [0.747, 6.57, 11.015], [5.177, 0.056, 6.961], [10.236, 8.836, 7.347], [8.065, 0.122, 8.66], [1.998, 2.347, 15.094], [1.619, 10.328, 10.661], [6.693, 0.36, 12.454], [1.141, 4.42, 7.74], [4.697, 5.555, 5.78], [0.638, 2.553, 14.277], [7.954, 10.016, 12.822], [2.021, 5.082, 5.376], [1.091, 3.98, 6.174], [0.93, 5.384, 12.039], [4.328, 9.132, 12.341], [6.965, 6.523, 6.924], [9.13, 10.107, 9.755], [4.841, 4.716, 9.643], [1.015, 6.262, 9.452], [5.476, 10.496, 8.524], [7.941, 6.773, 9.286], [4.266, 1.364, 6.562], [8.49, 2.088, 6.931], [3.159, 6.142, 5.906], [2.283, 10.496, 5.59], [5.008, 0.17, 10.033], [0.364, 4.11, 14.148], [1.292, 2.297, 10.286], [5.142, 5.978, 10.633], [9.384, 10.019, 6.551], [2.674, 8.983, 6.104], [4.204, 9.258, 6.681], [2.622, 1.268, 6.574], [8.585, 3.684, 6.587], [8.774, 4.814, 7.768], [2.877, 6.382, 7.493], [2.219, 1.066, 9.776], [6.706, 0.15, 6.354], [2.934, 7.616, 5.222], [1.292, 8.655, 6.935], [0.172, 9.324, 12.914], [8.154, 0.487, 7.082], [1.854, 2.555, 5.995], [8.357, 9.016, 10.594], [3.224, 4.692, 9.414], [5.339, 10.189, 13.072], [5.458, 3.432, 10.413], [9.471, 7.399, 7.154], [3.465, 2.064, 15.764], [7.084, 4.106, 5.996], [9.615, 3.203, 11.631], [0.124, 1.977, 11.381], [6.335, 0.618, 10.859], [4.603, 7.585, 12.682], [10.009, 3.853, 5.741], [5.543, 4.683, 8.144], [2.838, 9.538, 12.828], [1.64, 7.858, 11.298], [8.214, 7.44, 10.716], [6.764, 3.947, 18.315], [1.446, 9.316, 11.964], [2.164, 1.002, 8.134], [5.69, 6.479, 12.093], [2.068, 5.464, 8.556], [0.783, 1.718, 12.849], [3.787, 1.225, 10.142], [7.008, 1.969, 12.81], [8.352, 6.4, 7.786], [6.032, 5.204, 6.67], [10.206, 9.215, 8.927], [8.909, 3.504, 23.01], [1.403, 10.365, 22.391], [7.176, 9.353, 20.897], [9.475, 1.929, 21.103], [9.189, 6.676, 14.022], [4.767, 9.195, 19.827], [2.846, 8.765, 22.84], [9.863, 1.87, 15.072], [7.158, 4.681, 20.916], [8.871, 8.821, 14.179], [9.488, 8.849, 24.655], [5.443, 3.932, 21.741], [1.434, 1.77, 24.316], [2.615, 1.729, 22.653], [7.352, 5.99, 15.227], [4.582, 5.884, 21.76], [3.178, 1.783, 19.29], [3.663, 3.547, 22.806], [8.22, 1.586, 22.806], [0.15, 0.326, 20.718], [9.56, 10.653, 19.0], [6.344, 4.921, 23.551], [5.46, 10.506, 21.659], [2.212, 10.51, 19.186], [9.3, 7.199, 22.769], [6.746, 7.912, 24.581], [5.471, 6.785, 23.63], [8.063, 10.576, 15.324], [9.414, 10.34, 22.515], [1.038, 3.721, 22.517], [1.515, 8.817, 24.47], [6.452, 2.072, 21.752], [7.207, 7.966, 14.932], [0.16, 7.091, 24.23], [1.257, 6.98, 22.531], [1.581, 1.958, 20.735], [8.489, 8.649, 19.468], [4.043, 1.316, 20.997], [1.426, 5.196, 24.539], [9.468, 10.544, 16.976], [1.861, 5.307, 20.794], [1.521, 7.22, 18.763], [9.565, 5.042, 12.91], [9.706, 4.008, 18.86], [8.253, 5.408, 22.771], [8.237, 4.22, 14.432], [0.496, 3.781, 20.425], [5.658, 1.121, 18.696], [0.589, 6.97, 20.535], [2.557, 5.341, 22.831], [0.046, 3.553, 24.211], [2.462, 8.289, 20.948], [7.916, 8.708, 23.176], [9.43, 1.588, 24.498], [2.916, 8.61, 19.027], [9.686, 5.334, 21.065], [10.204, 8.947, 15.719], [6.913, 10.502, 23.174], [5.508, 7.45, 20.581], [9.45, 5.379, 24.551], [9.513, 6.927, 19.081], [4.93, 8.556, 22.393], [6.945, 7.067, 22.16], [8.172, 9.14, 17.595], [3.476, 6.932, 23.891], [3.841, 10.689, 23.078], [3.722, 0.485, 15.497], [2.949, 8.659, 16.866], [8.188, 5.328, 19.154], [-0.29, 8.822, 20.621], [3.634, 2.367, 17.321], [0.222, 10.438, 24.104], [8.115, 5.805, 16.965], [4.52, 3.039, 14.934], [1.923, 9.764, 15.557], [5.838, 5.472, 13.332], [3.997, 5.025, 14.694], [0.284, 6.029, 16.726], [4.495, 3.606, 19.964], [2.78, 5.149, 16.297], [7.275, 2.183, 19.087], [2.069, 3.655, 18.87], [3.815, 4.786, 18.359], [7.017, 7.126, 19.342], [7.435, 3.052, 10.981], [7.759, 4.841, 11.679], [9.617, 6.816, 11.257], [8.271, 1.824, 17.208], [5.432, 5.646, 15.912], [5.747, 9.338, 16.734], [7.045, 7.323, 11.798], [0.999, 0.433, 16.838], [7.833, 2.218, 15.179], [4.206, 6.752, 19.068]]}, "run_times": ["melt and quench of 2 cells with the learned potential PET-MAD, 64 runs (166 atoms): 2,063 to 6,003 s each on 4 vCPUs (AMD EPYC, Intel Xeon).", "r²SCAN relaxation, 128 runs (166 atoms): 557 to 3,109 s each on 16 vCPUs (AMD EPYC, Intel Xeon).", "HSE06 single point, 4 runs (166 atoms): 847 to 1,569 s each on 16 vCPUs (AMD EPYC, Intel Xeon)."]}